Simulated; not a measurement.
{"formula": "NaAl2O2(PO4)", "space_group": "C2/c", "property": "spin–orbit splittings at the band edges", "method": {"name": "r²SCAN with spin–orbit coupling", "program": "dft", "known_error": "In our tests on 11 semiconductors with no atom heavier than tellurium, r²SCAN's split-off energies were typically 5% under the measured ones (in Carrier and Wei, arXiv:cond-mat/0403409), while its gaps are usually too narrow, and its spin splittings have had only one test against measurement (Sakano et al., arXiv:1205.3005)."}, "notes": ["The bands, and so the gap, were made self-consistent with spin–orbit coupling, with no atom moved.", "The crystal has an inversion, which with time reversal keeps every level twofold, so no band's spins are split.", "Coordinates of k are in the reciprocal axes of the conventional cell.", "The remaining notes are on the crystal's structure and ground state.", "The gap in r²SCAN is typically 20 to 30% too narrow, by our tests."], "structure": {"cell": {"a": 8.484, "b": 10.625, "c": 5.627, "beta": 114.45}, "sites": [["Na", "4e", 0, 0.1006, 0.25], ["Al", "8f", 0.1285, 0.4212, 0.1554], ["P", "4e", 0, 0.8097, 0.25], ["O", "8f", 0.0857, 0.267, 1.0005], ["O", "8f", 0.1234, 0.4447, 0.4657], ["O", "8f", 0.132, 0.1023, 0.7115]], "relaxed_in": "r²SCAN", "starting_structure": "a calculated one from the Alexandria database"}, "values": {"r²SCAN_gap_without_the_coupling_eV": 5.31, "r²SCAN_gap_with_the_coupling_eV": 5.31, "valence_top_at": "zone-boundary point k = (0, 1, 0)", "conduction_bottom_at": "Γ", "valence_spin_splitting_meV": 0, "valence_spin_splitting_coefficient_α_eV_Å": 0, "conduction_spin_splitting_meV": 0, "conduction_spin_splitting_coefficient_α_eV_Å": 0}, "ground_state": {"method": "r²SCAN", "program": "dft", "energy_above_hull_meV_per_atom": 41, "magnetic_order": "none"}, "notes_on_the_results": {"notes": ["Without the coupling, neither edge is a threefold level that lies clear of the other bands, so no split-off energy is given."]}, "run_times": {"this_property": ["r²SCAN+SOC single point with band energies (20 atoms, 36 k-points, with a search for the band edges over many further k-points): 21 s on 16 vCPUs (AMD EPYC)."]}}